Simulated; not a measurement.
{"series": "interstitial O in a stack of amorphous HfO₂ on amorphous Al₂O₃, by its depth at interface 1, amorphous HfO₂ under amorphous Al₂O₃", "what_changes": "its depth, and with it the local bonds and strain, and the potential of any built-in field, which in a glass is an accident of this small cell", "about": "These values are gathered from the members' own records, and the series may have further members that aren't given here. A pair of members is compared in the methods that have both. The methods disagree on it if two put it in opposite orders, each by more than any stated margin, and it's otherwise too close to tell if one is within that margin. Signs are counted likewise. A percentage is null where the mean size is within the margin. Agreement between methods doesn't show that they're right.", "quantities": [{"quantity": "the formation energy of charge −1, in eV, with atoms exchanged with their elements and the Fermi level at the valence edge of amorphous HfO₂", "methods_and_checks": ["Plane-wave PAW DFT, with waves that fade out about a cutoff of 510 eV and end at 561, the one k-point (¼, ¼, ¼) and 0.01 eV of Gaussian smearing. The meta-GGA r²SCAN and the screened hybrid HSE06 each relaxed all the atoms, at a fixed lattice. Each cell is a periodic stack of 200 to 350 atoms or so, and a charge's images are corrected for in a model of layered dielectrics. Each charge has the lowest form that a search found near that site with the charge kept at the defect. Where a level lies outside the stack's gap, one of its charges is only metastable, and may lie several eV over a form that gives its carrier to the bands. A layer's band edges are calculated apart, in the same functional on a k-mesh, and lined up by the potential at its inner atoms. They are the bulk material's, and lack a thin layer's confinement, though a monolayer's are those of the lone sheet. A crystal's have r²SCAN's shift from spin–orbit coupling, which nothing else has, and a glass's lie in the tails of its bands. Against 10 measured levels of dangling bonds at Si and SiC under SiO₂, HSE06 was 0.58 eV off on average (28% of the gap). That failed our check, as it did no better between like cases than predicting no change. On Si its +1/0 levels were on average 0.31 eV too low (28%), and its 0/−1 levels 0.13 eV too high (12%). On SiC those of a C adatom over a second-layer C, which may not be the measured centre, were 2.01 eV too high (62%). Against 46 measured levels of main-group defects in bulk crystals, placed in the middle of such stacks' channels, HSE06 gave a value for 43, and was 0.13 eV off on average (7% of the gap). That missed our marks, but beat predicting no change between like cases. Against 24 measured levels of transition metals placed likewise, HSE06 was 0.18 eV off on average (13% of the gap). That passed our check. Against 9 measured levels in insulators, which are less surely assigned, HSE06 gave a value for 7, and was 0.54 eV off on average (8% of the insulator's calculated gap), mostly too low. That missed our marks, but beat predicting no change between like cases. Against 36 measured valence offsets at insulators, HSE06 was 0.73 eV off on average (36% of their size), mostly too low. That missed our marks, but beat predicting no change between like cases. HSE06's isotropic hyperfine couplings were a median of 22% from 9 measured ones. That missed our marks, but beat predicting no change between like cases."], "members": [{"member": "4.1 Å into the amorphous HfO₂ from interface 2, amorphous HfO₂ over amorphous Al₂O₃ (started beside O90)", "note": "In charge +1 the atoms ended in different forms in HSE06 and r²SCAN, so part of their difference is one of structure. In HSE06's charge −1 and −2 the stack has rebonded well beyond the defect, and an atom over 5 Å away has moved by over 1 Å. Its energy and levels include that rearrangement. In HSE06's charge +2 two separate pairs of anions have bonded to each other (O57–O97 and O77–O251). A neutral interstitial makes one such peroxide, and the second takes the two holes. A level that makes it may be the stack's own, and the search reaches it beside only some defects. In HSE06's charge −1 and −2 the added atom has displaced one of the stack's own, which leaves O111 as the interstitial. In HSE06's charge −1 and −2 the atoms that have moved or rebonded reach nearly or right across the cell, so that form may need its own periodic images. A cell of twice the area gave no check of it.", "HSE06": 2.58, "HISS": 3.03}, {"member": "3.1 Å into the amorphous HfO₂ from interface 1, amorphous HfO₂ under amorphous Al₂O₃ (started beside O48)", "note": "In HSE06 these atoms have left their sites in the clean stack, by up to 2.0 Å: in charge 0 and −1, Hf2; in charge −2, O106. The energies and levels of such a charge include that rearrangement. In HSE06's charge 0 and −1 the added atom has pushed one of the stack's own over 2 Å away. The place given is the added atom's, and the trap may lie several Å from it. A cell of twice the area moves HSE06's energy of charge +2 by -0.23 eV, so the values aren't converged to better than that. In HSE06's charge 0 and −1 the atoms that have moved or rebonded reach nearly or right across the cell, so that form may need its own periodic images. ", "HSE06": 2.58, "HISS": 3.12, "r²SCAN": 1.25}, {"member": "0.2 Å into the amorphous Al₂O₃ from interface 1, amorphous HfO₂ under amorphous Al₂O₃ (started beside O66)", "note": "In HSE06's charge +2 the added atom has displaced one of the stack's own, which leaves O238 as the interstitial. In HSE06's charge −1 and −2 the added atom has pushed one of the stack's own over 2 Å away. The place given is the added atom's, and the trap may lie several Å from it. A cell of twice the area moves HSE06's energy of charge +2 by +0.17 eV, so the values aren't converged to better than that. In HSE06's charge −2 the atoms that have moved or rebonded reach nearly or right across the cell, so that form may need its own periodic images. ", "HSE06": 3.46, "HISS": 3.91, "r²SCAN": 2.32}, {"member": "1.1 Å into the amorphous Al₂O₃ from interface 1, amorphous HfO₂ under amorphous Al₂O₃ (started beside O221)", "note": "A cell of twice the area moves HSE06's energy of charge −2 by +0.29 eV, so the values aren't converged to better than that. In HSE06's charge −1 the atoms that have moved or rebonded reach nearly or right across the cell, so that form may need its own periodic images. ", "HSE06": 3.08, "HISS": 3.68, "r²SCAN": 1.88}, {"member": "1.1 Å into the amorphous Al₂O₃ from interface 1, amorphous HfO₂ under amorphous Al₂O₃ (started beside O88)", "note": "In HSE06 these atoms have left their sites in the clean stack, by up to 1.8 Å: in charge +2, +1 and 0, O82 and Al131. The energies and levels of such a charge include that rearrangement. A cell of twice the area moves HSE06's energy of charge −2 by +0.29 eV, so the values aren't converged to better than that. In HSE06's charge +1, 0 and −1 the atoms that have moved or rebonded reach nearly or right across the cell, so that form may need its own periodic images. ", "HSE06": 3.08, "HISS": 3.68, "r²SCAN": 1.88}, {"member": "1.1 Å into the amorphous Al₂O₃ from interface 1, amorphous HfO₂ under amorphous Al₂O₃ (started beside O228)", "note": "In HSE06's charge 0 the added atom has displaced one of the stack's own, which leaves O82 as the interstitial. In HSE06's charge +2 the added atom has pushed one of the stack's own over 2 Å away. The place given is the added atom's, and the trap may lie several Å from it. In HSE06's charge −1 and −2 the atoms that have moved or rebonded reach nearly or right across the cell, so that form may need its own periodic images. ", "HSE06": 3.19, "HISS": 3.85, "r²SCAN": 1.94}, {"member": "1.4 Å into the amorphous Al₂O₃ from interface 1, amorphous HfO₂ under amorphous Al₂O₃ (started beside O63)", "note": "In HSE06's charge −1 and −2 the added atom has displaced one of the stack's own, which leaves O100 as the interstitial. In HSE06's charge 0, −1 and −2 the atoms that have moved or rebonded reach nearly or right across the cell, so that form may need its own periodic images. ", "HSE06": 3.42, "HISS": 3.95, "r²SCAN": 2.36}, {"member": "3.0 Å into the amorphous Al₂O₃ from interface 1, amorphous HfO₂ under amorphous Al₂O₃ (started beside O201)", "note": "In HSE06's charge −2 the stack has rebonded well beyond the defect, and an atom over 5 Å away has moved by over 1 Å. Its energy and levels include that rearrangement. In HSE06's charge +2 and +1 the added atom has displaced one of the stack's own, which leaves O201 or O50 as the interstitial. ", "HSE06": 3.4, "HISS": 3.9, "r²SCAN": 2.22}]}, {"quantity": "the level −1/−2, in eV over the valence edge of amorphous HfO₂", "methods_and_checks": ["Plane-wave PAW DFT, with waves that fade out about a cutoff of 510 eV and end at 561, the one k-point (¼, ¼, ¼) and 0.01 eV of Gaussian smearing. The meta-GGA r²SCAN and the screened hybrid HSE06 each relaxed all the atoms, at a fixed lattice. Each cell is a periodic stack of 200 to 350 atoms or so, and a charge's images are corrected for in a model of layered dielectrics. Each charge has the lowest form that a search found near that site with the charge kept at the defect. Where a level lies outside the stack's gap, one of its charges is only metastable, and may lie several eV over a form that gives its carrier to the bands. A layer's band edges are calculated apart, in the same functional on a k-mesh, and lined up by the potential at its inner atoms. They are the bulk material's, and lack a thin layer's confinement, though a monolayer's are those of the lone sheet. A crystal's have r²SCAN's shift from spin–orbit coupling, which nothing else has, and a glass's lie in the tails of its bands. Against 10 measured levels of dangling bonds at Si and SiC under SiO₂, HSE06 was 0.58 eV off on average (28% of the gap). That failed our check, as it did no better between like cases than predicting no change. On Si its +1/0 levels were on average 0.31 eV too low (28%), and its 0/−1 levels 0.13 eV too high (12%). On SiC those of a C adatom over a second-layer C, which may not be the measured centre, were 2.01 eV too high (62%). Against 46 measured levels of main-group defects in bulk crystals, placed in the middle of such stacks' channels, HSE06 gave a value for 43, and was 0.13 eV off on average (7% of the gap). That missed our marks, but beat predicting no change between like cases. Against 24 measured levels of transition metals placed likewise, HSE06 was 0.18 eV off on average (13% of the gap). That passed our check. Against 9 measured levels in insulators, which are less surely assigned, HSE06 gave a value for 7, and was 0.54 eV off on average (8% of the insulator's calculated gap), mostly too low. That missed our marks, but beat predicting no change between like cases. Against 36 measured valence offsets at insulators, HSE06 was 0.73 eV off on average (36% of their size), mostly too low. That missed our marks, but beat predicting no change between like cases. HSE06's isotropic hyperfine couplings were a median of 22% from 9 measured ones. That missed our marks, but beat predicting no change between like cases."], "members": [{"member": "in charge −1, 4.1 Å into the amorphous HfO₂ from interface 2, amorphous HfO₂ over amorphous Al₂O₃; in charge −2, 4.1 Å into the amorphous HfO₂ from interface 2, amorphous HfO₂ over amorphous Al₂O₃ (started beside O90)", "note": "In HSE06 these two charges are never the lowest together. In charge +1 the atoms ended in different forms in HSE06 and r²SCAN, so part of their difference is one of structure. In HSE06's charge −1 and −2 the stack has rebonded well beyond the defect, and an atom over 5 Å away has moved by over 1 Å. Its energy and levels include that rearrangement. In HSE06's charge +2 two separate pairs of anions have bonded to each other (O57–O97 and O77–O251). A neutral interstitial makes one such peroxide, and the second takes the two holes. A level that makes it may be the stack's own, and the search reaches it beside only some defects. In HSE06's charge −1 and −2 the added atom has displaced one of the stack's own, which leaves O111 as the interstitial. In HSE06's charge −1 and −2 the atoms that have moved or rebonded reach nearly or right across the cell, so that form may need its own periodic images. A cell of twice the area gave no check of it.", "HISS": 1.41, "TASK": 0.27, "r²SCAN": 0.31}, {"member": "in charge −1, 3.1 Å into the amorphous HfO₂ from interface 1, amorphous HfO₂ under amorphous Al₂O₃; in charge −2, 2.8 Å into the amorphous HfO₂ from interface 1, amorphous HfO₂ under amorphous Al₂O₃ (started beside O48)", "note": "In HSE06 these two charges are never the lowest together. In HSE06 these atoms have left their sites in the clean stack, by up to 2.0 Å: in charge 0 and −1, Hf2; in charge −2, O106. The energies and levels of such a charge include that rearrangement. In HSE06's charge 0 and −1 the added atom has pushed one of the stack's own over 2 Å away. The place given is the added atom's, and the trap may lie several Å from it. A cell of twice the area moves HSE06's energy of charge +2 by -0.23 eV, so the values aren't converged to better than that. In HSE06's charge 0 and −1 the atoms that have moved or rebonded reach nearly or right across the cell, so that form may need its own periodic images. ", "HSE06": 1.12, "HISS": 1.57, "r²SCAN": 0.53}, {"member": "in charge −1, 0.2 Å into the amorphous Al₂O₃ from interface 1, amorphous HfO₂ under amorphous Al₂O₃; in charge −2, 0.2 Å into the amorphous Al₂O₃ from interface 1, amorphous HfO₂ under amorphous Al₂O₃ (started beside O66)", "note": "In HSE06 these two charges are never the lowest together. In HSE06's charge +2 the added atom has displaced one of the stack's own, which leaves O238 as the interstitial. In HSE06's charge −1 and −2 the added atom has pushed one of the stack's own over 2 Å away. The place given is the added atom's, and the trap may lie several Å from it. A cell of twice the area moves HSE06's energy of charge +2 by +0.17 eV, so the values aren't converged to better than that. In HSE06's charge −2 the atoms that have moved or rebonded reach nearly or right across the cell, so that form may need its own periodic images. ", "HSE06": 1.89, "HISS": 2.44, "TASK": 1.12, "r²SCAN": 1.21}, {"member": "in charge −1, 1.1 Å into the amorphous Al₂O₃ from interface 1, amorphous HfO₂ under amorphous Al₂O₃; in charge −2, 1.0 Å into the amorphous Al₂O₃ from interface 1, amorphous HfO₂ under amorphous Al₂O₃ (started beside O221)", "note": "In HSE06 these two charges are never the lowest together. A cell of twice the area moves HSE06's energy of charge −2 by +0.29 eV, so the values aren't converged to better than that. In HSE06's charge −1 the atoms that have moved or rebonded reach nearly or right across the cell, so that form may need its own periodic images. ", "HSE06": 1.26, "HISS": 1.62, "TASK": 0.65, "r²SCAN": 0.61}, {"member": "in charge −1, 1.1 Å into the amorphous Al₂O₃ from interface 1, amorphous HfO₂ under amorphous Al₂O₃; in charge −2, 1.0 Å into the amorphous Al₂O₃ from interface 1, amorphous HfO₂ under amorphous Al₂O₃ (started beside O88)", "note": "In HSE06 these two charges are never the lowest together. In HSE06 these atoms have left their sites in the clean stack, by up to 1.8 Å: in charge +2, +1 and 0, O82 and Al131. The energies and levels of such a charge include that rearrangement. A cell of twice the area moves HSE06's energy of charge −2 by +0.29 eV, so the values aren't converged to better than that. In HSE06's charge +1, 0 and −1 the atoms that have moved or rebonded reach nearly or right across the cell, so that form may need its own periodic images. ", "HSE06": 1.25, "HISS": 1.61, "TASK": 0.64, "r²SCAN": 0.61}, {"member": "in charge −1, 1.1 Å into the amorphous Al₂O₃ from interface 1, amorphous HfO₂ under amorphous Al₂O₃; in charge −2, 1.4 Å into the amorphous Al₂O₃ from interface 1, amorphous HfO₂ under amorphous Al₂O₃ (started beside O228)", "note": "In HSE06 these two charges are never the lowest together. In HSE06's charge 0 the added atom has displaced one of the stack's own, which leaves O82 as the interstitial. In HSE06's charge +2 the added atom has pushed one of the stack's own over 2 Å away. The place given is the added atom's, and the trap may lie several Å from it. In HSE06's charge −1 and −2 the atoms that have moved or rebonded reach nearly or right across the cell, so that form may need its own periodic images. ", "HSE06": 1.26, "HISS": 1.55, "TASK": 1.14, "r²SCAN": 0.65}, {"member": "in charge −1, 1.4 Å into the amorphous Al₂O₃ from interface 1, amorphous HfO₂ under amorphous Al₂O₃; in charge −2, 1.3 Å into the amorphous Al₂O₃ from interface 1, amorphous HfO₂ under amorphous Al₂O₃ (started beside O63)", "note": "In HSE06 these two charges are never the lowest together. In HSE06's charge −1 and −2 the added atom has displaced one of the stack's own, which leaves O100 as the interstitial. In HSE06's charge 0, −1 and −2 the atoms that have moved or rebonded reach nearly or right across the cell, so that form may need its own periodic images. ", "HSE06": 1.86, "HISS": 2.34, "TASK": 1.15, "r²SCAN": 1.17}, {"member": "in charge −1, 3.0 Å into the amorphous Al₂O₃ from interface 1, amorphous HfO₂ under amorphous Al₂O₃; in charge −2, 3.2 Å into the amorphous Al₂O₃ from interface 1, amorphous HfO₂ under amorphous Al₂O₃ (started beside O201)", "note": "In HSE06 these two charges are never the lowest together. In HSE06's charge −2 the stack has rebonded well beyond the defect, and an atom over 5 Å away has moved by over 1 Å. Its energy and levels include that rearrangement. In HSE06's charge +2 and +1 the added atom has displaced one of the stack's own, which leaves O201 or O50 as the interstitial. ", "HSE06": 1.66, "HISS": 2.15, "r²SCAN": 1.01}]}, {"quantity": "the formation energy of charge −2, in eV, with atoms exchanged with their elements and the Fermi level at the valence edge of amorphous HfO₂", "methods_and_checks": ["Plane-wave PAW DFT, with waves that fade out about a cutoff of 510 eV and end at 561, the one k-point (¼, ¼, ¼) and 0.01 eV of Gaussian smearing. The meta-GGA r²SCAN and the screened hybrid HSE06 each relaxed all the atoms, at a fixed lattice. Each cell is a periodic stack of 200 to 350 atoms or so, and a charge's images are corrected for in a model of layered dielectrics. Each charge has the lowest form that a search found near that site with the charge kept at the defect. Where a level lies outside the stack's gap, one of its charges is only metastable, and may lie several eV over a form that gives its carrier to the bands. A layer's band edges are calculated apart, in the same functional on a k-mesh, and lined up by the potential at its inner atoms. They are the bulk material's, and lack a thin layer's confinement, though a monolayer's are those of the lone sheet. A crystal's have r²SCAN's shift from spin–orbit coupling, which nothing else has, and a glass's lie in the tails of its bands. Against 10 measured levels of dangling bonds at Si and SiC under SiO₂, HSE06 was 0.58 eV off on average (28% of the gap). That failed our check, as it did no better between like cases than predicting no change. On Si its +1/0 levels were on average 0.31 eV too low (28%), and its 0/−1 levels 0.13 eV too high (12%). On SiC those of a C adatom over a second-layer C, which may not be the measured centre, were 2.01 eV too high (62%). Against 46 measured levels of main-group defects in bulk crystals, placed in the middle of such stacks' channels, HSE06 gave a value for 43, and was 0.13 eV off on average (7% of the gap). That missed our marks, but beat predicting no change between like cases. Against 24 measured levels of transition metals placed likewise, HSE06 was 0.18 eV off on average (13% of the gap). That passed our check. Against 9 measured levels in insulators, which are less surely assigned, HSE06 gave a value for 7, and was 0.54 eV off on average (8% of the insulator's calculated gap), mostly too low. That missed our marks, but beat predicting no change between like cases. Against 36 measured valence offsets at insulators, HSE06 was 0.73 eV off on average (36% of their size), mostly too low. That missed our marks, but beat predicting no change between like cases. HSE06's isotropic hyperfine couplings were a median of 22% from 9 measured ones. That missed our marks, but beat predicting no change between like cases."], "members": [{"member": "4.1 Å into the amorphous HfO₂ from interface 2, amorphous HfO₂ over amorphous Al₂O₃ (started beside O90)", "note": "In charge +1 the atoms ended in different forms in HSE06 and r²SCAN, so part of their difference is one of structure. In HSE06's charge −1 and −2 the stack has rebonded well beyond the defect, and an atom over 5 Å away has moved by over 1 Å. Its energy and levels include that rearrangement. In HSE06's charge +2 two separate pairs of anions have bonded to each other (O57–O97 and O77–O251). A neutral interstitial makes one such peroxide, and the second takes the two holes. A level that makes it may be the stack's own, and the search reaches it beside only some defects. In HSE06's charge −1 and −2 the added atom has displaced one of the stack's own, which leaves O111 as the interstitial. In HSE06's charge −1 and −2 the atoms that have moved or rebonded reach nearly or right across the cell, so that form may need its own periodic images. A cell of twice the area gave no check of it.", "HSE06": 3.52, "HISS": 4.43, "r²SCAN": 1.64}, {"member": "2.8 Å into the amorphous HfO₂ from interface 1, amorphous HfO₂ under amorphous Al₂O₃ (started beside O48)", "note": "In HSE06 these atoms have left their sites in the clean stack, by up to 2.0 Å: in charge 0 and −1, Hf2; in charge −2, O106. The energies and levels of such a charge include that rearrangement. In HSE06's charge 0 and −1 the added atom has pushed one of the stack's own over 2 Å away. The place given is the added atom's, and the trap may lie several Å from it. A cell of twice the area moves HSE06's energy of charge +2 by -0.23 eV, so the values aren't converged to better than that. In HSE06's charge 0 and −1 the atoms that have moved or rebonded reach nearly or right across the cell, so that form may need its own periodic images. ", "HSE06": 3.71, "HISS": 4.69, "r²SCAN": 1.78}, {"member": "0.2 Å into the amorphous Al₂O₃ from interface 1, amorphous HfO₂ under amorphous Al₂O₃ (started beside O66)", "note": "In HSE06's charge +2 the added atom has displaced one of the stack's own, which leaves O238 as the interstitial. In HSE06's charge −1 and −2 the added atom has pushed one of the stack's own over 2 Å away. The place given is the added atom's, and the trap may lie several Å from it. A cell of twice the area moves HSE06's energy of charge +2 by +0.17 eV, so the values aren't converged to better than that. In HSE06's charge −2 the atoms that have moved or rebonded reach nearly or right across the cell, so that form may need its own periodic images. ", "HSE06": 5.35, "HISS": 6.35, "r²SCAN": 3.53}, {"member": "1.0 Å into the amorphous Al₂O₃ from interface 1, amorphous HfO₂ under amorphous Al₂O₃ (started beside O221)", "note": "A cell of twice the area moves HSE06's energy of charge −2 by +0.29 eV, so the values aren't converged to better than that. In HSE06's charge −1 the atoms that have moved or rebonded reach nearly or right across the cell, so that form may need its own periodic images. "}, {"member": "1.0 Å into the amorphous Al₂O₃ from interface 1, amorphous HfO₂ under amorphous Al₂O₃ (started beside O88)", "note": "In HSE06 these atoms have left their sites in the clean stack, by up to 1.8 Å: in charge +2, +1 and 0, O82 and Al131. The energies and levels of such a charge include that rearrangement. A cell of twice the area moves HSE06's energy of charge −2 by +0.29 eV, so the values aren't converged to better than that. In HSE06's charge +1, 0 and −1 the atoms that have moved or rebonded reach nearly or right across the cell, so that form may need its own periodic images. ", "HSE06": 4.33, "HISS": 5.29, "r²SCAN": 2.48}, {"member": "1.3 Å into the amorphous Al₂O₃ from interface 1, amorphous HfO₂ under amorphous Al₂O₃ (started beside O63)", "note": "In HSE06's charge −1 and −2 the added atom has displaced one of the stack's own, which leaves O100 as the interstitial. In HSE06's charge 0, −1 and −2 the atoms that have moved or rebonded reach nearly or right across the cell, so that form may need its own periodic images. ", "HSE06": 5.28, "HISS": 6.29, "r²SCAN": 3.53}, {"member": "1.4 Å into the amorphous Al₂O₃ from interface 1, amorphous HfO₂ under amorphous Al₂O₃ (started beside O228)", "note": "In HSE06's charge 0 the added atom has displaced one of the stack's own, which leaves O82 as the interstitial. In HSE06's charge +2 the added atom has pushed one of the stack's own over 2 Å away. The place given is the added atom's, and the trap may lie several Å from it. In HSE06's charge −1 and −2 the atoms that have moved or rebonded reach nearly or right across the cell, so that form may need its own periodic images. ", "HSE06": 4.45, "HISS": 5.41, "r²SCAN": 2.6}, {"member": "3.2 Å into the amorphous Al₂O₃ from interface 1, amorphous HfO₂ under amorphous Al₂O₃ (started beside O201)", "note": "In HSE06's charge −2 the stack has rebonded well beyond the defect, and an atom over 5 Å away has moved by over 1 Å. Its energy and levels include that rearrangement. In HSE06's charge +2 and +1 the added atom has displaced one of the stack's own, which leaves O201 or O50 as the interstitial. ", "HSE06": 5.06, "HISS": 6.06, "r²SCAN": 3.23}]}, {"quantity": "the level 0/−1, in eV over the valence edge of amorphous HfO₂", "methods_and_checks": ["Plane-wave PAW DFT, with waves that fade out about a cutoff of 510 eV and end at 561, the one k-point (¼, ¼, ¼) and 0.01 eV of Gaussian smearing. The meta-GGA r²SCAN and the screened hybrid HSE06 each relaxed all the atoms, at a fixed lattice. Each cell is a periodic stack of 200 to 350 atoms or so, and a charge's images are corrected for in a model of layered dielectrics. Each charge has the lowest form that a search found near that site with the charge kept at the defect. Where a level lies outside the stack's gap, one of its charges is only metastable, and may lie several eV over a form that gives its carrier to the bands. A layer's band edges are calculated apart, in the same functional on a k-mesh, and lined up by the potential at its inner atoms. They are the bulk material's, and lack a thin layer's confinement, though a monolayer's are those of the lone sheet. A crystal's have r²SCAN's shift from spin–orbit coupling, which nothing else has, and a glass's lie in the tails of its bands. Against 10 measured levels of dangling bonds at Si and SiC under SiO₂, HSE06 was 0.58 eV off on average (28% of the gap). That failed our check, as it did no better between like cases than predicting no change. On Si its +1/0 levels were on average 0.31 eV too low (28%), and its 0/−1 levels 0.13 eV too high (12%). On SiC those of a C adatom over a second-layer C, which may not be the measured centre, were 2.01 eV too high (62%). Against 46 measured levels of main-group defects in bulk crystals, placed in the middle of such stacks' channels, HSE06 gave a value for 43, and was 0.13 eV off on average (7% of the gap). That missed our marks, but beat predicting no change between like cases. Against 24 measured levels of transition metals placed likewise, HSE06 was 0.18 eV off on average (13% of the gap). That passed our check. Against 9 measured levels in insulators, which are less surely assigned, HSE06 gave a value for 7, and was 0.54 eV off on average (8% of the insulator's calculated gap), mostly too low. That missed our marks, but beat predicting no change between like cases. Against 36 measured valence offsets at insulators, HSE06 was 0.73 eV off on average (36% of their size), mostly too low. That missed our marks, but beat predicting no change between like cases. HSE06's isotropic hyperfine couplings were a median of 22% from 9 measured ones. That missed our marks, but beat predicting no change between like cases."], "members": [{"member": "in charge 0, 5.8 Å into the amorphous HfO₂ from interface 1, amorphous HfO₂ under amorphous Al₂O₃; in charge −1, 4.1 Å into the amorphous HfO₂ from interface 2, amorphous HfO₂ over amorphous Al₂O₃ (started beside O90)", "note": "In HSE06 these two charges are never the lowest together. In charge +1 the atoms ended in different forms in HSE06 and r²SCAN, so part of their difference is one of structure. In HSE06's charge −1 and −2 the stack has rebonded well beyond the defect, and an atom over 5 Å away has moved by over 1 Å. Its energy and levels include that rearrangement. In HSE06's charge +2 two separate pairs of anions have bonded to each other (O57–O97 and O77–O251). A neutral interstitial makes one such peroxide, and the second takes the two holes. A level that makes it may be the stack's own, and the search reaches it beside only some defects. In HSE06's charge −1 and −2 the added atom has displaced one of the stack's own, which leaves O111 as the interstitial. In HSE06's charge −1 and −2 the atoms that have moved or rebonded reach nearly or right across the cell, so that form may need its own periodic images. A cell of twice the area gave no check of it.", "HSE06": 1.78, "HISS": 2.32, "TASK": 0.58, "r²SCAN": 0.66}, {"member": "in charge 0, 3.1 Å into the amorphous HfO₂ from interface 1, amorphous HfO₂ under amorphous Al₂O₃; in charge −1, 3.1 Å into the amorphous HfO₂ from interface 1, amorphous HfO₂ under amorphous Al₂O₃ (started beside O48)", "note": "In HSE06 these two charges are never the lowest together. In HSE06 these atoms have left their sites in the clean stack, by up to 2.0 Å: in charge 0 and −1, Hf2; in charge −2, O106. The energies and levels of such a charge include that rearrangement. In HSE06's charge 0 and −1 the added atom has pushed one of the stack's own over 2 Å away. The place given is the added atom's, and the trap may lie several Å from it. A cell of twice the area moves HSE06's energy of charge +2 by -0.23 eV, so the values aren't converged to better than that. In HSE06's charge 0 and −1 the atoms that have moved or rebonded reach nearly or right across the cell, so that form may need its own periodic images. ", "HSE06": 1.88, "HISS": 2.46, "TASK": 0.82, "r²SCAN": 0.82}, {"member": "in charge 0, 1.8 Å into the amorphous HfO₂ from interface 1, amorphous HfO₂ under amorphous Al₂O₃; in charge −1, 1.1 Å into the amorphous Al₂O₃ from interface 1, amorphous HfO₂ under amorphous Al₂O₃ (started beside O228)", "note": "In HSE06 these two charges are never the lowest together. In HSE06's charge 0 the added atom has displaced one of the stack's own, which leaves O82 as the interstitial. In HSE06's charge +2 the added atom has pushed one of the stack's own over 2 Å away. The place given is the added atom's, and the trap may lie several Å from it. In HSE06's charge −1 and −2 the atoms that have moved or rebonded reach nearly or right across the cell, so that form may need its own periodic images. ", "HSE06": 2.29, "HISS": 3.15, "TASK": 0.48, "r²SCAN": 1.19}, {"member": "in charge 0, 0.9 Å into the amorphous HfO₂ from interface 1, amorphous HfO₂ under amorphous Al₂O₃; in charge −1, 1.1 Å into the amorphous Al₂O₃ from interface 1, amorphous HfO₂ under amorphous Al₂O₃ (started beside O88)", "note": "In HSE06 these two charges are never the lowest together. In HSE06 these atoms have left their sites in the clean stack, by up to 1.8 Å: in charge +2, +1 and 0, O82 and Al131. The energies and levels of such a charge include that rearrangement. A cell of twice the area moves HSE06's energy of charge −2 by +0.29 eV, so the values aren't converged to better than that. In HSE06's charge +1, 0 and −1 the atoms that have moved or rebonded reach nearly or right across the cell, so that form may need its own periodic images. ", "HSE06": 2.05, "HISS": 2.65, "TASK": 0.69, "r²SCAN": 1.01}, {"member": "in charge 0, 1.9 Å into the amorphous Al₂O₃ from interface 1, amorphous HfO₂ under amorphous Al₂O₃; in charge −1, 0.2 Å into the amorphous Al₂O₃ from interface 1, amorphous HfO₂ under amorphous Al₂O₃ (started beside O66)", "note": "In HSE06 these two charges are never the lowest together. In HSE06's charge +2 the added atom has displaced one of the stack's own, which leaves O238 as the interstitial. In HSE06's charge −1 and −2 the added atom has pushed one of the stack's own over 2 Å away. The place given is the added atom's, and the trap may lie several Å from it. A cell of twice the area moves HSE06's energy of charge +2 by +0.17 eV, so the values aren't converged to better than that. In HSE06's charge −2 the atoms that have moved or rebonded reach nearly or right across the cell, so that form may need its own periodic images. ", "HSE06": 3.14, "HISS": 3.74, "TASK": 2.04, "r²SCAN": 2.05}, {"member": "in charge 0, 1.5 Å into the amorphous Al₂O₃ from interface 1, amorphous HfO₂ under amorphous Al₂O₃; in charge −1, 1.1 Å into the amorphous Al₂O₃ from interface 1, amorphous HfO₂ under amorphous Al₂O₃ (started beside O221)", "note": "In HSE06 these two charges are never the lowest together. A cell of twice the area moves HSE06's energy of charge −2 by +0.29 eV, so the values aren't converged to better than that. In HSE06's charge −1 the atoms that have moved or rebonded reach nearly or right across the cell, so that form may need its own periodic images. ", "HSE06": 2.76, "HISS": 3.41, "TASK": 1.72, "r²SCAN": 1.7}, {"member": "in charge 0, 1.7 Å into the amorphous Al₂O₃ from interface 1, amorphous HfO₂ under amorphous Al₂O₃; in charge −1, 3.0 Å into the amorphous Al₂O₃ from interface 1, amorphous HfO₂ under amorphous Al₂O₃ (started beside O201)", "note": "In HSE06 these two charges are never the lowest together. In HSE06's charge −2 the stack has rebonded well beyond the defect, and an atom over 5 Å away has moved by over 1 Å. Its energy and levels include that rearrangement. In HSE06's charge +2 and +1 the added atom has displaced one of the stack's own, which leaves O201 or O50 as the interstitial. ", "HSE06": 2.52, "TASK": 1.42}, {"member": "in charge 0, 4.9 Å into the amorphous Al₂O₃ from interface 1, amorphous HfO₂ under amorphous Al₂O₃; in charge −1, 1.4 Å into the amorphous Al₂O₃ from interface 1, amorphous HfO₂ under amorphous Al₂O₃ (started beside O63)", "note": "In HSE06 these two charges are never the lowest together. In HSE06's charge −1 and −2 the added atom has displaced one of the stack's own, which leaves O100 as the interstitial. In HSE06's charge 0, −1 and −2 the atoms that have moved or rebonded reach nearly or right across the cell, so that form may need its own periodic images. ", "HSE06": 2.39, "HISS": 2.92, "r²SCAN": 1.42}]}, {"quantity": "the level 0/−2, in eV over the valence edge of amorphous HfO₂", "methods_and_checks": ["Plane-wave PAW DFT, with waves that fade out about a cutoff of 510 eV and end at 561, the one k-point (¼, ¼, ¼) and 0.01 eV of Gaussian smearing. The meta-GGA r²SCAN and the screened hybrid HSE06 each relaxed all the atoms, at a fixed lattice. Each cell is a periodic stack of 200 to 350 atoms or so, and a charge's images are corrected for in a model of layered dielectrics. Each charge has the lowest form that a search found near that site with the charge kept at the defect. Where a level lies outside the stack's gap, one of its charges is only metastable, and may lie several eV over a form that gives its carrier to the bands. A layer's band edges are calculated apart, in the same functional on a k-mesh, and lined up by the potential at its inner atoms. They are the bulk material's, and lack a thin layer's confinement, though a monolayer's are those of the lone sheet. A crystal's have r²SCAN's shift from spin–orbit coupling, which nothing else has, and a glass's lie in the tails of its bands. Against 10 measured levels of dangling bonds at Si and SiC under SiO₂, HSE06 was 0.58 eV off on average (28% of the gap). That failed our check, as it did no better between like cases than predicting no change. On Si its +1/0 levels were on average 0.31 eV too low (28%), and its 0/−1 levels 0.13 eV too high (12%). On SiC those of a C adatom over a second-layer C, which may not be the measured centre, were 2.01 eV too high (62%). Against 46 measured levels of main-group defects in bulk crystals, placed in the middle of such stacks' channels, HSE06 gave a value for 43, and was 0.13 eV off on average (7% of the gap). That missed our marks, but beat predicting no change between like cases. Against 24 measured levels of transition metals placed likewise, HSE06 was 0.18 eV off on average (13% of the gap). That passed our check. Against 9 measured levels in insulators, which are less surely assigned, HSE06 gave a value for 7, and was 0.54 eV off on average (8% of the insulator's calculated gap), mostly too low. That missed our marks, but beat predicting no change between like cases. Against 36 measured valence offsets at insulators, HSE06 was 0.73 eV off on average (36% of their size), mostly too low. That missed our marks, but beat predicting no change between like cases. HSE06's isotropic hyperfine couplings were a median of 22% from 9 measured ones. That missed our marks, but beat predicting no change between like cases."], "members": [{"member": "in charge 0, 5.8 Å into the amorphous HfO₂ from interface 1, amorphous HfO₂ under amorphous Al₂O₃; in charge −2, 4.1 Å into the amorphous HfO₂ from interface 2, amorphous HfO₂ over amorphous Al₂O₃ (started beside O90)", "note": "In charge +1 the atoms ended in different forms in HSE06 and r²SCAN, so part of their difference is one of structure. In HSE06's charge −1 and −2 the stack has rebonded well beyond the defect, and an atom over 5 Å away has moved by over 1 Å. Its energy and levels include that rearrangement. In HSE06's charge +2 two separate pairs of anions have bonded to each other (O57–O97 and O77–O251). A neutral interstitial makes one such peroxide, and the second takes the two holes. A level that makes it may be the stack's own, and the search reaches it beside only some defects. In HSE06's charge −1 and −2 the added atom has displaced one of the stack's own, which leaves O111 as the interstitial. In HSE06's charge −1 and −2 the atoms that have moved or rebonded reach nearly or right across the cell, so that form may need its own periodic images. A cell of twice the area gave no check of it.", "HSE06": 1.36, "HISS": 1.86, "TASK": 0.43, "r²SCAN": 0.48}, {"member": "in charge 0, 3.1 Å into the amorphous HfO₂ from interface 1, amorphous HfO₂ under amorphous Al₂O₃; in charge −2, 2.8 Å into the amorphous HfO₂ from interface 1, amorphous HfO₂ under amorphous Al₂O₃ (started beside O48)", "note": "In HSE06 these atoms have left their sites in the clean stack, by up to 2.0 Å: in charge 0 and −1, Hf2; in charge −2, O106. The energies and levels of such a charge include that rearrangement. In HSE06's charge 0 and −1 the added atom has pushed one of the stack's own over 2 Å away. The place given is the added atom's, and the trap may lie several Å from it. A cell of twice the area moves HSE06's energy of charge +2 by -0.23 eV, so the values aren't converged to better than that. In HSE06's charge 0 and −1 the atoms that have moved or rebonded reach nearly or right across the cell, so that form may need its own periodic images. ", "HSE06": 1.5, "TASK": 0.49, "r²SCAN": 0.67}, {"member": "in charge 0, 1.8 Å into the amorphous HfO₂ from interface 1, amorphous HfO₂ under amorphous Al₂O₃; in charge −2, 1.4 Å into the amorphous Al₂O₃ from interface 1, amorphous HfO₂ under amorphous Al₂O₃ (started beside O228)", "note": "In HSE06's charge 0 the added atom has displaced one of the stack's own, which leaves O82 as the interstitial. In HSE06's charge +2 the added atom has pushed one of the stack's own over 2 Å away. The place given is the added atom's, and the trap may lie several Å from it. In HSE06's charge −1 and −2 the atoms that have moved or rebonded reach nearly or right across the cell, so that form may need its own periodic images. ", "HSE06": 1.78, "HISS": 2.35, "TASK": 0.81, "r²SCAN": 0.92}, {"member": "in charge 0, 0.9 Å into the amorphous HfO₂ from interface 1, amorphous HfO₂ under amorphous Al₂O₃; in charge −2, 1.0 Å into the amorphous Al₂O₃ from interface 1, amorphous HfO₂ under amorphous Al₂O₃ (started beside O88)", "note": "In HSE06 these atoms have left their sites in the clean stack, by up to 1.8 Å: in charge +2, +1 and 0, O82 and Al131. The energies and levels of such a charge include that rearrangement. A cell of twice the area moves HSE06's energy of charge −2 by +0.29 eV, so the values aren't converged to better than that. In HSE06's charge +1, 0 and −1 the atoms that have moved or rebonded reach nearly or right across the cell, so that form may need its own periodic images. ", "HSE06": 1.65, "HISS": 2.13, "TASK": 0.67, "r²SCAN": 0.81}, {"member": "in charge 0, 1.9 Å into the amorphous Al₂O₃ from interface 1, amorphous HfO₂ under amorphous Al₂O₃; in charge −2, 0.2 Å into the amorphous Al₂O₃ from interface 1, amorphous HfO₂ under amorphous Al₂O₃ (started beside O66)", "note": "In HSE06's charge +2 the added atom has displaced one of the stack's own, which leaves O238 as the interstitial. In HSE06's charge −1 and −2 the added atom has pushed one of the stack's own over 2 Å away. The place given is the added atom's, and the trap may lie several Å from it. A cell of twice the area moves HSE06's energy of charge +2 by +0.17 eV, so the values aren't converged to better than that. In HSE06's charge −2 the atoms that have moved or rebonded reach nearly or right across the cell, so that form may need its own periodic images. ", "HSE06": 2.51, "HISS": 3.09, "TASK": 1.58, "r²SCAN": 1.63}, {"member": "in charge 0, 1.5 Å into the amorphous Al₂O₃ from interface 1, amorphous HfO₂ under amorphous Al₂O₃; in charge −2, 1.0 Å into the amorphous Al₂O₃ from interface 1, amorphous HfO₂ under amorphous Al₂O₃ (started beside O221)", "note": "A cell of twice the area moves HSE06's energy of charge −2 by +0.29 eV, so the values aren't converged to better than that. In HSE06's charge −1 the atoms that have moved or rebonded reach nearly or right across the cell, so that form may need its own periodic images. ", "HSE06": 2.01, "HISS": 2.52, "TASK": 1.19, "r²SCAN": 1.15}, {"member": "in charge 0, 1.7 Å into the amorphous Al₂O₃ from interface 1, amorphous HfO₂ under amorphous Al₂O₃; in charge −2, 3.2 Å into the amorphous Al₂O₃ from interface 1, amorphous HfO₂ under amorphous Al₂O₃ (started beside O201)", "note": "In HSE06's charge −2 the stack has rebonded well beyond the defect, and an atom over 5 Å away has moved by over 1 Å. Its energy and levels include that rearrangement. In HSE06's charge +2 and +1 the added atom has displaced one of the stack's own, which leaves O201 or O50 as the interstitial. ", "HSE06": 2.09, "HISS": 2.64, "TASK": 1.13, "r²SCAN": 1.2}, {"member": "in charge 0, 4.9 Å into the amorphous Al₂O₃ from interface 1, amorphous HfO₂ under amorphous Al₂O₃; in charge −2, 1.3 Å into the amorphous Al₂O₃ from interface 1, amorphous HfO₂ under amorphous Al₂O₃ (started beside O63)", "note": "In HSE06's charge −1 and −2 the added atom has displaced one of the stack's own, which leaves O100 as the interstitial. In HSE06's charge 0, −1 and −2 the atoms that have moved or rebonded reach nearly or right across the cell, so that form may need its own periodic images. ", "HSE06": 2.13, "HISS": 2.63, "TASK": 1.37, "r²SCAN": 1.29}]}, {"quantity": "the formation energy of charge 0, in eV, with atoms exchanged with their elements", "methods_and_checks": ["Plane-wave PAW DFT, with waves that fade out about a cutoff of 510 eV and end at 561, the one k-point (¼, ¼, ¼) and 0.01 eV of Gaussian smearing. The meta-GGA r²SCAN and the screened hybrid HSE06 each relaxed all the atoms, at a fixed lattice. Each cell is a periodic stack of 200 to 350 atoms or so, and a charge's images are corrected for in a model of layered dielectrics. Each charge has the lowest form that a search found near that site with the charge kept at the defect. Where a level lies outside the stack's gap, one of its charges is only metastable, and may lie several eV over a form that gives its carrier to the bands. A layer's band edges are calculated apart, in the same functional on a k-mesh, and lined up by the potential at its inner atoms. They are the bulk material's, and lack a thin layer's confinement, though a monolayer's are those of the lone sheet. A crystal's have r²SCAN's shift from spin–orbit coupling, which nothing else has, and a glass's lie in the tails of its bands. Against 10 measured levels of dangling bonds at Si and SiC under SiO₂, HSE06 was 0.58 eV off on average (28% of the gap). That failed our check, as it did no better between like cases than predicting no change. On Si its +1/0 levels were on average 0.31 eV too low (28%), and its 0/−1 levels 0.13 eV too high (12%). On SiC those of a C adatom over a second-layer C, which may not be the measured centre, were 2.01 eV too high (62%). Against 46 measured levels of main-group defects in bulk crystals, placed in the middle of such stacks' channels, HSE06 gave a value for 43, and was 0.13 eV off on average (7% of the gap). That missed our marks, but beat predicting no change between like cases. Against 24 measured levels of transition metals placed likewise, HSE06 was 0.18 eV off on average (13% of the gap). That passed our check. Against 9 measured levels in insulators, which are less surely assigned, HSE06 gave a value for 7, and was 0.54 eV off on average (8% of the insulator's calculated gap), mostly too low. That missed our marks, but beat predicting no change between like cases. Against 36 measured valence offsets at insulators, HSE06 was 0.73 eV off on average (36% of their size), mostly too low. That missed our marks, but beat predicting no change between like cases. HSE06's isotropic hyperfine couplings were a median of 22% from 9 measured ones. That missed our marks, but beat predicting no change between like cases."], "members": [{"member": "5.8 Å into the amorphous HfO₂ from interface 1, amorphous HfO₂ under amorphous Al₂O₃ (started beside O90)", "note": "In charge +1 the atoms ended in different forms in HSE06 and r²SCAN, so part of their difference is one of structure. In HSE06's charge −1 and −2 the stack has rebonded well beyond the defect, and an atom over 5 Å away has moved by over 1 Å. Its energy and levels include that rearrangement. In HSE06's charge +2 two separate pairs of anions have bonded to each other (O57–O97 and O77–O251). A neutral interstitial makes one such peroxide, and the second takes the two holes. A level that makes it may be the stack's own, and the search reaches it beside only some defects. In HSE06's charge −1 and −2 the added atom has displaced one of the stack's own, which leaves O111 as the interstitial. In HSE06's charge −1 and −2 the atoms that have moved or rebonded reach nearly or right across the cell, so that form may need its own periodic images. A cell of twice the area gave no check of it.", "HSE06": 0.81, "HISS": 0.71, "r²SCAN": 0.67}, {"member": "3.1 Å into the amorphous HfO₂ from interface 1, amorphous HfO₂ under amorphous Al₂O₃ (started beside O48)", "note": "In HSE06 these atoms have left their sites in the clean stack, by up to 2.0 Å: in charge 0 and −1, Hf2; in charge −2, O106. The energies and levels of such a charge include that rearrangement. In HSE06's charge 0 and −1 the added atom has pushed one of the stack's own over 2 Å away. The place given is the added atom's, and the trap may lie several Å from it. A cell of twice the area moves HSE06's energy of charge +2 by -0.23 eV, so the values aren't converged to better than that. In HSE06's charge 0 and −1 the atoms that have moved or rebonded reach nearly or right across the cell, so that form may need its own periodic images. ", "HSE06": 0.71, "HISS": 0.66, "r²SCAN": 0.43}, {"member": "1.8 Å into the amorphous HfO₂ from interface 1, amorphous HfO₂ under amorphous Al₂O₃ (started beside O228)", "note": "In HSE06's charge 0 the added atom has displaced one of the stack's own, which leaves O82 as the interstitial. In HSE06's charge +2 the added atom has pushed one of the stack's own over 2 Å away. The place given is the added atom's, and the trap may lie several Å from it. In HSE06's charge −1 and −2 the atoms that have moved or rebonded reach nearly or right across the cell, so that form may need its own periodic images. ", "HSE06": 0.9, "HISS": 0.7}, {"member": "0.9 Å into the amorphous HfO₂ from interface 1, amorphous HfO₂ under amorphous Al₂O₃ (started beside O88)", "note": "In HSE06 these atoms have left their sites in the clean stack, by up to 1.8 Å: in charge +2, +1 and 0, O82 and Al131. The energies and levels of such a charge include that rearrangement. A cell of twice the area moves HSE06's energy of charge −2 by +0.29 eV, so the values aren't converged to better than that. In HSE06's charge +1, 0 and −1 the atoms that have moved or rebonded reach nearly or right across the cell, so that form may need its own periodic images. "}, {"member": "1.5 Å into the amorphous Al₂O₃ from interface 1, amorphous HfO₂ under amorphous Al₂O₃ (started beside O221)", "note": "A cell of twice the area moves HSE06's energy of charge −2 by +0.29 eV, so the values aren't converged to better than that. In HSE06's charge −1 the atoms that have moved or rebonded reach nearly or right across the cell, so that form may need its own periodic images. ", "HSE06": 0.32, "HISS": 0.26}, {"member": "1.7 Å into the amorphous Al₂O₃ from interface 1, amorphous HfO₂ under amorphous Al₂O₃ (started beside O201)", "note": "In HSE06's charge −2 the stack has rebonded well beyond the defect, and an atom over 5 Å away has moved by over 1 Å. Its energy and levels include that rearrangement. In HSE06's charge +2 and +1 the added atom has displaced one of the stack's own, which leaves O201 or O50 as the interstitial. "}, {"member": "1.9 Å into the amorphous Al₂O₃ from interface 1, amorphous HfO₂ under amorphous Al₂O₃ (started beside O66)", "note": "In HSE06's charge +2 the added atom has displaced one of the stack's own, which leaves O238 as the interstitial. In HSE06's charge −1 and −2 the added atom has pushed one of the stack's own over 2 Å away. The place given is the added atom's, and the trap may lie several Å from it. A cell of twice the area moves HSE06's energy of charge +2 by +0.17 eV, so the values aren't converged to better than that. In HSE06's charge −2 the atoms that have moved or rebonded reach nearly or right across the cell, so that form may need its own periodic images. ", "HSE06": 0.32, "r²SCAN": 0.27}, {"member": "4.9 Å into the amorphous Al₂O₃ from interface 1, amorphous HfO₂ under amorphous Al₂O₃ (started beside O63)", "note": "In HSE06's charge −1 and −2 the added atom has displaced one of the stack's own, which leaves O100 as the interstitial. In HSE06's charge 0, −1 and −2 the atoms that have moved or rebonded reach nearly or right across the cell, so that form may need its own periodic images. "}]}, {"quantity": "the level +2/0, in eV over the valence edge of amorphous HfO₂", "methods_and_checks": ["Plane-wave PAW DFT, with waves that fade out about a cutoff of 510 eV and end at 561, the one k-point (¼, ¼, ¼) and 0.01 eV of Gaussian smearing. The meta-GGA r²SCAN and the screened hybrid HSE06 each relaxed all the atoms, at a fixed lattice. Each cell is a periodic stack of 200 to 350 atoms or so, and a charge's images are corrected for in a model of layered dielectrics. Each charge has the lowest form that a search found near that site with the charge kept at the defect. Where a level lies outside the stack's gap, one of its charges is only metastable, and may lie several eV over a form that gives its carrier to the bands. A layer's band edges are calculated apart, in the same functional on a k-mesh, and lined up by the potential at its inner atoms. They are the bulk material's, and lack a thin layer's confinement, though a monolayer's are those of the lone sheet. A crystal's have r²SCAN's shift from spin–orbit coupling, which nothing else has, and a glass's lie in the tails of its bands. Against 10 measured levels of dangling bonds at Si and SiC under SiO₂, HSE06 was 0.58 eV off on average (28% of the gap). That failed our check, as it did no better between like cases than predicting no change. On Si its +1/0 levels were on average 0.31 eV too low (28%), and its 0/−1 levels 0.13 eV too high (12%). On SiC those of a C adatom over a second-layer C, which may not be the measured centre, were 2.01 eV too high (62%). Against 46 measured levels of main-group defects in bulk crystals, placed in the middle of such stacks' channels, HSE06 gave a value for 43, and was 0.13 eV off on average (7% of the gap). That missed our marks, but beat predicting no change between like cases. Against 24 measured levels of transition metals placed likewise, HSE06 was 0.18 eV off on average (13% of the gap). That passed our check. Against 9 measured levels in insulators, which are less surely assigned, HSE06 gave a value for 7, and was 0.54 eV off on average (8% of the insulator's calculated gap), mostly too low. That missed our marks, but beat predicting no change between like cases. Against 36 measured valence offsets at insulators, HSE06 was 0.73 eV off on average (36% of their size), mostly too low. That missed our marks, but beat predicting no change between like cases. HSE06's isotropic hyperfine couplings were a median of 22% from 9 measured ones. That missed our marks, but beat predicting no change between like cases."], "members": [{"member": "in charge +2, 5.5 Å into the amorphous HfO₂ from interface 1, amorphous HfO₂ under amorphous Al₂O₃; in charge 0, 5.8 Å into the amorphous HfO₂ from interface 1, amorphous HfO₂ under amorphous Al₂O₃ (started beside O90)", "note": "In charge +1 the atoms ended in different forms in HSE06 and r²SCAN, so part of their difference is one of structure. In HSE06's charge −1 and −2 the stack has rebonded well beyond the defect, and an atom over 5 Å away has moved by over 1 Å. Its energy and levels include that rearrangement. In HSE06's charge +2 two separate pairs of anions have bonded to each other (O57–O97 and O77–O251). A neutral interstitial makes one such peroxide, and the second takes the two holes. A level that makes it may be the stack's own, and the search reaches it beside only some defects. In HSE06's charge −1 and −2 the added atom has displaced one of the stack's own, which leaves O111 as the interstitial. In HSE06's charge −1 and −2 the atoms that have moved or rebonded reach nearly or right across the cell, so that form may need its own periodic images. A cell of twice the area gave no check of it.", "HSE06": 1.08, "HISS": 1.57, "TASK": 0.22, "r²SCAN": 0.25}, {"member": "in charge +2, 2.5 Å into the amorphous HfO₂ from interface 1, amorphous HfO₂ under amorphous Al₂O₃; in charge 0, 3.1 Å into the amorphous HfO₂ from interface 1, amorphous HfO₂ under amorphous Al₂O₃ (started beside O48)", "note": "In HSE06 these atoms have left their sites in the clean stack, by up to 2.0 Å: in charge 0 and −1, Hf2; in charge −2, O106. The energies and levels of such a charge include that rearrangement. In HSE06's charge 0 and −1 the added atom has pushed one of the stack's own over 2 Å away. The place given is the added atom's, and the trap may lie several Å from it. A cell of twice the area moves HSE06's energy of charge +2 by -0.23 eV, so the values aren't converged to better than that. In HSE06's charge 0 and −1 the atoms that have moved or rebonded reach nearly or right across the cell, so that form may need its own periodic images. ", "HISS": 1.21}, {"member": "in charge +2, 1.9 Å into the amorphous Al₂O₃ from interface 1, amorphous HfO₂ under amorphous Al₂O₃; in charge 0, 1.8 Å into the amorphous HfO₂ from interface 1, amorphous HfO₂ under amorphous Al₂O₃ (started beside O228)", "note": "In HSE06's charge 0 the added atom has displaced one of the stack's own, which leaves O82 as the interstitial. In HSE06's charge +2 the added atom has pushed one of the stack's own over 2 Å away. The place given is the added atom's, and the trap may lie several Å from it. In HSE06's charge −1 and −2 the atoms that have moved or rebonded reach nearly or right across the cell, so that form may need its own periodic images. ", "HSE06": 0.71, "TASK": -0.07, "r²SCAN": -0.08}, {"member": "in charge +2, 2.0 Å into the amorphous Al₂O₃ from interface 1, amorphous HfO₂ under amorphous Al₂O₃; in charge 0, 1.5 Å into the amorphous Al₂O₃ from interface 1, amorphous HfO₂ under amorphous Al₂O₃ (started beside O221)", "note": "A cell of twice the area moves HSE06's energy of charge −2 by +0.29 eV, so the values aren't converged to better than that. In HSE06's charge −1 the atoms that have moved or rebonded reach nearly or right across the cell, so that form may need its own periodic images. ", "HSE06": 0.08, "HISS": 0.51, "TASK": -0.85}]}, {"quantity": "the formation energy of charge +2, in eV, with atoms exchanged with their elements and the Fermi level at the valence edge of amorphous HfO₂", "methods_and_checks": ["Plane-wave PAW DFT, with waves that fade out about a cutoff of 510 eV and end at 561, the one k-point (¼, ¼, ¼) and 0.01 eV of Gaussian smearing. The meta-GGA r²SCAN and the screened hybrid HSE06 each relaxed all the atoms, at a fixed lattice. Each cell is a periodic stack of 200 to 350 atoms or so, and a charge's images are corrected for in a model of layered dielectrics. Each charge has the lowest form that a search found near that site with the charge kept at the defect. Where a level lies outside the stack's gap, one of its charges is only metastable, and may lie several eV over a form that gives its carrier to the bands. A layer's band edges are calculated apart, in the same functional on a k-mesh, and lined up by the potential at its inner atoms. They are the bulk material's, and lack a thin layer's confinement, though a monolayer's are those of the lone sheet. A crystal's have r²SCAN's shift from spin–orbit coupling, which nothing else has, and a glass's lie in the tails of its bands. Against 10 measured levels of dangling bonds at Si and SiC under SiO₂, HSE06 was 0.58 eV off on average (28% of the gap). That failed our check, as it did no better between like cases than predicting no change. On Si its +1/0 levels were on average 0.31 eV too low (28%), and its 0/−1 levels 0.13 eV too high (12%). On SiC those of a C adatom over a second-layer C, which may not be the measured centre, were 2.01 eV too high (62%). Against 46 measured levels of main-group defects in bulk crystals, placed in the middle of such stacks' channels, HSE06 gave a value for 43, and was 0.13 eV off on average (7% of the gap). That missed our marks, but beat predicting no change between like cases. Against 24 measured levels of transition metals placed likewise, HSE06 was 0.18 eV off on average (13% of the gap). That passed our check. Against 9 measured levels in insulators, which are less surely assigned, HSE06 gave a value for 7, and was 0.54 eV off on average (8% of the insulator's calculated gap), mostly too low. That missed our marks, but beat predicting no change between like cases. Against 36 measured valence offsets at insulators, HSE06 was 0.73 eV off on average (36% of their size), mostly too low. That missed our marks, but beat predicting no change between like cases. HSE06's isotropic hyperfine couplings were a median of 22% from 9 measured ones. That missed our marks, but beat predicting no change between like cases."], "members": [{"member": "5.5 Å into the amorphous HfO₂ from interface 1, amorphous HfO₂ under amorphous Al₂O₃ (started beside O90)", "note": "In charge +1 the atoms ended in different forms in HSE06 and r²SCAN, so part of their difference is one of structure. In HSE06's charge −1 and −2 the stack has rebonded well beyond the defect, and an atom over 5 Å away has moved by over 1 Å. Its energy and levels include that rearrangement. In HSE06's charge +2 two separate pairs of anions have bonded to each other (O57–O97 and O77–O251). A neutral interstitial makes one such peroxide, and the second takes the two holes. A level that makes it may be the stack's own, and the search reaches it beside only some defects. In HSE06's charge −1 and −2 the added atom has displaced one of the stack's own, which leaves O111 as the interstitial. In HSE06's charge −1 and −2 the atoms that have moved or rebonded reach nearly or right across the cell, so that form may need its own periodic images. A cell of twice the area gave no check of it.", "HSE06": -1.36, "HISS": -2.44}, {"member": "2.5 Å into the amorphous HfO₂ from interface 1, amorphous HfO₂ under amorphous Al₂O₃ (started beside O48)", "note": "In HSE06 these atoms have left their sites in the clean stack, by up to 2.0 Å: in charge 0 and −1, Hf2; in charge −2, O106. The energies and levels of such a charge include that rearrangement. In HSE06's charge 0 and −1 the added atom has pushed one of the stack's own over 2 Å away. The place given is the added atom's, and the trap may lie several Å from it. A cell of twice the area moves HSE06's energy of charge +2 by -0.23 eV, so the values aren't converged to better than that. In HSE06's charge 0 and −1 the atoms that have moved or rebonded reach nearly or right across the cell, so that form may need its own periodic images. ", "HSE06": -0.79, "HISS": -1.76}, {"member": "0.4 Å into the amorphous HfO₂ from interface 1, amorphous HfO₂ under amorphous Al₂O₃ (started beside O88)", "note": "In HSE06 these atoms have left their sites in the clean stack, by up to 1.8 Å: in charge +2, +1 and 0, O82 and Al131. The energies and levels of such a charge include that rearrangement. A cell of twice the area moves HSE06's energy of charge −2 by +0.29 eV, so the values aren't converged to better than that. In HSE06's charge +1, 0 and −1 the atoms that have moved or rebonded reach nearly or right across the cell, so that form may need its own periodic images. ", "HSE06": -1.63, "HISS": -2.58, "r²SCAN": -0.23}, {"member": "1.9 Å into the amorphous Al₂O₃ from interface 1, amorphous HfO₂ under amorphous Al₂O₃ (started beside O228)", "note": "In HSE06's charge 0 the added atom has displaced one of the stack's own, which leaves O82 as the interstitial. In HSE06's charge +2 the added atom has pushed one of the stack's own over 2 Å away. The place given is the added atom's, and the trap may lie several Å from it. In HSE06's charge −1 and −2 the atoms that have moved or rebonded reach nearly or right across the cell, so that form may need its own periodic images. "}, {"member": "2.0 Å into the amorphous Al₂O₃ from interface 1, amorphous HfO₂ under amorphous Al₂O₃ (started beside O221)", "note": "A cell of twice the area moves HSE06's energy of charge −2 by +0.29 eV, so the values aren't converged to better than that. In HSE06's charge −1 the atoms that have moved or rebonded reach nearly or right across the cell, so that form may need its own periodic images. ", "HISS": -0.76}]}, {"quantity": "the level +1/0, in eV over the valence edge of amorphous HfO₂", "methods_and_checks": ["Plane-wave PAW DFT, with waves that fade out about a cutoff of 510 eV and end at 561, the one k-point (¼, ¼, ¼) and 0.01 eV of Gaussian smearing. The meta-GGA r²SCAN and the screened hybrid HSE06 each relaxed all the atoms, at a fixed lattice. Each cell is a periodic stack of 200 to 350 atoms or so, and a charge's images are corrected for in a model of layered dielectrics. Each charge has the lowest form that a search found near that site with the charge kept at the defect. Where a level lies outside the stack's gap, one of its charges is only metastable, and may lie several eV over a form that gives its carrier to the bands. A layer's band edges are calculated apart, in the same functional on a k-mesh, and lined up by the potential at its inner atoms. They are the bulk material's, and lack a thin layer's confinement, though a monolayer's are those of the lone sheet. A crystal's have r²SCAN's shift from spin–orbit coupling, which nothing else has, and a glass's lie in the tails of its bands. Against 10 measured levels of dangling bonds at Si and SiC under SiO₂, HSE06 was 0.58 eV off on average (28% of the gap). That failed our check, as it did no better between like cases than predicting no change. On Si its +1/0 levels were on average 0.31 eV too low (28%), and its 0/−1 levels 0.13 eV too high (12%). On SiC those of a C adatom over a second-layer C, which may not be the measured centre, were 2.01 eV too high (62%). Against 46 measured levels of main-group defects in bulk crystals, placed in the middle of such stacks' channels, HSE06 gave a value for 43, and was 0.13 eV off on average (7% of the gap). That missed our marks, but beat predicting no change between like cases. Against 24 measured levels of transition metals placed likewise, HSE06 was 0.18 eV off on average (13% of the gap). That passed our check. Against 9 measured levels in insulators, which are less surely assigned, HSE06 gave a value for 7, and was 0.54 eV off on average (8% of the insulator's calculated gap), mostly too low. That missed our marks, but beat predicting no change between like cases. Against 36 measured valence offsets at insulators, HSE06 was 0.73 eV off on average (36% of their size), mostly too low. That missed our marks, but beat predicting no change between like cases. HSE06's isotropic hyperfine couplings were a median of 22% from 9 measured ones. That missed our marks, but beat predicting no change between like cases."], "members": [{"member": "in charge +1, 5.2 Å into the amorphous HfO₂ from interface 1, amorphous HfO₂ under amorphous Al₂O₃; in charge 0, 5.8 Å into the amorphous HfO₂ from interface 1, amorphous HfO₂ under amorphous Al₂O₃ (started beside O90)", "note": "In HSE06 these two charges are never the lowest together. In charge +1 the atoms ended in different forms in HSE06 and r²SCAN, so part of their difference is one of structure. In HSE06's charge −1 and −2 the stack has rebonded well beyond the defect, and an atom over 5 Å away has moved by over 1 Å. Its energy and levels include that rearrangement. In HSE06's charge +2 two separate pairs of anions have bonded to each other (O57–O97 and O77–O251). A neutral interstitial makes one such peroxide, and the second takes the two holes. A level that makes it may be the stack's own, and the search reaches it beside only some defects. In HSE06's charge −1 and −2 the added atom has displaced one of the stack's own, which leaves O111 as the interstitial. In HSE06's charge −1 and −2 the atoms that have moved or rebonded reach nearly or right across the cell, so that form may need its own periodic images. A cell of twice the area gave no check of it.", "HSE06": 0.89, "HISS": 1.37, "TASK": 0.13, "r²SCAN": 0.19}, {"member": "in charge +1, 2.3 Å into the amorphous HfO₂ from interface 1, amorphous HfO₂ under amorphous Al₂O₃; in charge 0, 3.1 Å into the amorphous HfO₂ from interface 1, amorphous HfO₂ under amorphous Al₂O₃ (started beside O48)", "note": "In HSE06 these two charges are never the lowest together. In HSE06 these atoms have left their sites in the clean stack, by up to 2.0 Å: in charge 0 and −1, Hf2; in charge −2, O106. The energies and levels of such a charge include that rearrangement. In HSE06's charge 0 and −1 the added atom has pushed one of the stack's own over 2 Å away. The place given is the added atom's, and the trap may lie several Å from it. A cell of twice the area moves HSE06's energy of charge +2 by -0.23 eV, so the values aren't converged to better than that. In HSE06's charge 0 and −1 the atoms that have moved or rebonded reach nearly or right across the cell, so that form may need its own periodic images. ", "HSE06": 0.55, "HISS": 1.01, "TASK": -0.12, "r²SCAN": -0.28}, {"member": "in charge +1, 1.1 Å into the amorphous HfO₂ from interface 1, amorphous HfO₂ under amorphous Al₂O₃; in charge 0, 0.9 Å into the amorphous HfO₂ from interface 1, amorphous HfO₂ under amorphous Al₂O₃ (started beside O88)", "note": "In HSE06 these atoms have left their sites in the clean stack, by up to 1.8 Å: in charge +2, +1 and 0, O82 and Al131. The energies and levels of such a charge include that rearrangement. A cell of twice the area moves HSE06's energy of charge −2 by +0.29 eV, so the values aren't converged to better than that. In HSE06's charge +1, 0 and −1 the atoms that have moved or rebonded reach nearly or right across the cell, so that form may need its own periodic images. ", "HSE06": 1.64, "HISS": 2.17, "TASK": 0.79, "r²SCAN": 0.81}, {"member": "in charge +1, 2.8 Å into the amorphous HfO₂ from interface 1, amorphous HfO₂ under amorphous Al₂O₃; in charge 0, 1.7 Å into the amorphous Al₂O₃ from interface 1, amorphous HfO₂ under amorphous Al₂O₃ (started beside O201)", "note": "In HSE06's charge −2 the stack has rebonded well beyond the defect, and an atom over 5 Å away has moved by over 1 Å. Its energy and levels include that rearrangement. In HSE06's charge +2 and +1 the added atom has displaced one of the stack's own, which leaves O201 or O50 as the interstitial. ", "HSE06": 1.12, "TASK": 0.41, "r²SCAN": 0.46}, {"member": "in charge +1, 2.1 Å into the amorphous Al₂O₃ from interface 1, amorphous HfO₂ under amorphous Al₂O₃; in charge 0, 1.8 Å into the amorphous HfO₂ from interface 1, amorphous HfO₂ under amorphous Al₂O₃ (started beside O228)", "note": "In HSE06 these two charges are never the lowest together. In HSE06's charge 0 the added atom has displaced one of the stack's own, which leaves O82 as the interstitial. In HSE06's charge +2 the added atom has pushed one of the stack's own over 2 Å away. The place given is the added atom's, and the trap may lie several Å from it. In HSE06's charge −1 and −2 the atoms that have moved or rebonded reach nearly or right across the cell, so that form may need its own periodic images. ", "TASK": 0.03}, {"member": "in charge +1, 1.8 Å into the amorphous Al₂O₃ from interface 1, amorphous HfO₂ under amorphous Al₂O₃; in charge 0, 1.5 Å into the amorphous Al₂O₃ from interface 1, amorphous HfO₂ under amorphous Al₂O₃ (started beside O221)", "note": "In HSE06 these two charges are never the lowest together. A cell of twice the area moves HSE06's energy of charge −2 by +0.29 eV, so the values aren't converged to better than that. In HSE06's charge −1 the atoms that have moved or rebonded reach nearly or right across the cell, so that form may need its own periodic images. ", "HSE06": 0.06, "HISS": 0.51, "TASK": -0.69, "r²SCAN": -0.68}]}, {"quantity": "the level +2/+1, in eV over the valence edge of amorphous HfO₂", "methods_and_checks": ["Plane-wave PAW DFT, with waves that fade out about a cutoff of 510 eV and end at 561, the one k-point (¼, ¼, ¼) and 0.01 eV of Gaussian smearing. The meta-GGA r²SCAN and the screened hybrid HSE06 each relaxed all the atoms, at a fixed lattice. Each cell is a periodic stack of 200 to 350 atoms or so, and a charge's images are corrected for in a model of layered dielectrics. Each charge has the lowest form that a search found near that site with the charge kept at the defect. Where a level lies outside the stack's gap, one of its charges is only metastable, and may lie several eV over a form that gives its carrier to the bands. A layer's band edges are calculated apart, in the same functional on a k-mesh, and lined up by the potential at its inner atoms. They are the bulk material's, and lack a thin layer's confinement, though a monolayer's are those of the lone sheet. A crystal's have r²SCAN's shift from spin–orbit coupling, which nothing else has, and a glass's lie in the tails of its bands. Against 10 measured levels of dangling bonds at Si and SiC under SiO₂, HSE06 was 0.58 eV off on average (28% of the gap). That failed our check, as it did no better between like cases than predicting no change. On Si its +1/0 levels were on average 0.31 eV too low (28%), and its 0/−1 levels 0.13 eV too high (12%). On SiC those of a C adatom over a second-layer C, which may not be the measured centre, were 2.01 eV too high (62%). Against 46 measured levels of main-group defects in bulk crystals, placed in the middle of such stacks' channels, HSE06 gave a value for 43, and was 0.13 eV off on average (7% of the gap). That missed our marks, but beat predicting no change between like cases. Against 24 measured levels of transition metals placed likewise, HSE06 was 0.18 eV off on average (13% of the gap). That passed our check. Against 9 measured levels in insulators, which are less surely assigned, HSE06 gave a value for 7, and was 0.54 eV off on average (8% of the insulator's calculated gap), mostly too low. That missed our marks, but beat predicting no change between like cases. Against 36 measured valence offsets at insulators, HSE06 was 0.73 eV off on average (36% of their size), mostly too low. That missed our marks, but beat predicting no change between like cases. HSE06's isotropic hyperfine couplings were a median of 22% from 9 measured ones. That missed our marks, but beat predicting no change between like cases."], "members": [{"member": "in charge +2, 5.5 Å into the amorphous HfO₂ from interface 1, amorphous HfO₂ under amorphous Al₂O₃; in charge +1, 5.2 Å into the amorphous HfO₂ from interface 1, amorphous HfO₂ under amorphous Al₂O₃ (started beside O90)", "note": "In HSE06 these two charges are never the lowest together. In charge +1 the atoms ended in different forms in HSE06 and r²SCAN, so part of their difference is one of structure. In HSE06's charge −1 and −2 the stack has rebonded well beyond the defect, and an atom over 5 Å away has moved by over 1 Å. Its energy and levels include that rearrangement. In HSE06's charge +2 two separate pairs of anions have bonded to each other (O57–O97 and O77–O251). A neutral interstitial makes one such peroxide, and the second takes the two holes. A level that makes it may be the stack's own, and the search reaches it beside only some defects. In HSE06's charge −1 and −2 the added atom has displaced one of the stack's own, which leaves O111 as the interstitial. In HSE06's charge −1 and −2 the atoms that have moved or rebonded reach nearly or right across the cell, so that form may need its own periodic images. A cell of twice the area gave no check of it.", "HSE06": 1.28, "HISS": 1.78, "TASK": 0.32, "r²SCAN": 0.31}, {"member": "in charge +2, 2.5 Å into the amorphous HfO₂ from interface 1, amorphous HfO₂ under amorphous Al₂O₃; in charge +1, 2.3 Å into the amorphous HfO₂ from interface 1, amorphous HfO₂ under amorphous Al₂O₃ (started beside O48)", "note": "In HSE06 these two charges are never the lowest together. In HSE06 these atoms have left their sites in the clean stack, by up to 2.0 Å: in charge 0 and −1, Hf2; in charge −2, O106. The energies and levels of such a charge include that rearrangement. In HSE06's charge 0 and −1 the added atom has pushed one of the stack's own over 2 Å away. The place given is the added atom's, and the trap may lie several Å from it. A cell of twice the area moves HSE06's energy of charge +2 by -0.23 eV, so the values aren't converged to better than that. In HSE06's charge 0 and −1 the atoms that have moved or rebonded reach nearly or right across the cell, so that form may need its own periodic images. ", "HSE06": 0.95, "TASK": -0.23}, {"member": "in charge +2, 0.4 Å into the amorphous HfO₂ from interface 1, amorphous HfO₂ under amorphous Al₂O₃; in charge +1, 1.1 Å into the amorphous HfO₂ from interface 1, amorphous HfO₂ under amorphous Al₂O₃ (started beside O88)", "note": "In HSE06 these atoms have left their sites in the clean stack, by up to 1.8 Å: in charge +2, +1 and 0, O82 and Al131. The energies and levels of such a charge include that rearrangement. A cell of twice the area moves HSE06's energy of charge −2 by +0.29 eV, so the values aren't converged to better than that. In HSE06's charge +1, 0 and −1 the atoms that have moved or rebonded reach nearly or right across the cell, so that form may need its own periodic images. ", "HISS": 1.44, "TASK": 0.58, "r²SCAN": 0.28}, {"member": "in charge +2, 2.0 Å into the amorphous Al₂O₃ from interface 1, amorphous HfO₂ under amorphous Al₂O₃; in charge +1, 1.8 Å into the amorphous Al₂O₃ from interface 1, amorphous HfO₂ under amorphous Al₂O₃ (started beside O221)", "note": "In HSE06 these two charges are never the lowest together. A cell of twice the area moves HSE06's energy of charge −2 by +0.29 eV, so the values aren't converged to better than that. In HSE06's charge −1 the atoms that have moved or rebonded reach nearly or right across the cell, so that form may need its own periodic images. ", "HSE06": 0.1}, {"member": "in charge +2, 1.9 Å into the amorphous Al₂O₃ from interface 1, amorphous HfO₂ under amorphous Al₂O₃; in charge +1, 2.1 Å into the amorphous Al₂O₃ from interface 1, amorphous HfO₂ under amorphous Al₂O₃ (started beside O228)", "note": "In HSE06 these two charges are never the lowest together. In HSE06's charge 0 the added atom has displaced one of the stack's own, which leaves O82 as the interstitial. In HSE06's charge +2 the added atom has pushed one of the stack's own over 2 Å away. The place given is the added atom's, and the trap may lie several Å from it. In HSE06's charge −1 and −2 the atoms that have moved or rebonded reach nearly or right across the cell, so that form may need its own periodic images. ", "HSE06": 0.87, "HISS": 1.26, "r²SCAN": 0.02}]}, {"quantity": "the formation energy of charge +1, in eV, with atoms exchanged with their elements and the Fermi level at the valence edge of amorphous HfO₂", "methods_and_checks": ["Plane-wave PAW DFT, with waves that fade out about a cutoff of 510 eV and end at 561, the one k-point (¼, ¼, ¼) and 0.01 eV of Gaussian smearing. The meta-GGA r²SCAN and the screened hybrid HSE06 each relaxed all the atoms, at a fixed lattice. Each cell is a periodic stack of 200 to 350 atoms or so, and a charge's images are corrected for in a model of layered dielectrics. Each charge has the lowest form that a search found near that site with the charge kept at the defect. Where a level lies outside the stack's gap, one of its charges is only metastable, and may lie several eV over a form that gives its carrier to the bands. A layer's band edges are calculated apart, in the same functional on a k-mesh, and lined up by the potential at its inner atoms. They are the bulk material's, and lack a thin layer's confinement, though a monolayer's are those of the lone sheet. A crystal's have r²SCAN's shift from spin–orbit coupling, which nothing else has, and a glass's lie in the tails of its bands. Against 10 measured levels of dangling bonds at Si and SiC under SiO₂, HSE06 was 0.58 eV off on average (28% of the gap). That failed our check, as it did no better between like cases than predicting no change. On Si its +1/0 levels were on average 0.31 eV too low (28%), and its 0/−1 levels 0.13 eV too high (12%). On SiC those of a C adatom over a second-layer C, which may not be the measured centre, were 2.01 eV too high (62%). Against 46 measured levels of main-group defects in bulk crystals, placed in the middle of such stacks' channels, HSE06 gave a value for 43, and was 0.13 eV off on average (7% of the gap). That missed our marks, but beat predicting no change between like cases. Against 24 measured levels of transition metals placed likewise, HSE06 was 0.18 eV off on average (13% of the gap). That passed our check. Against 9 measured levels in insulators, which are less surely assigned, HSE06 gave a value for 7, and was 0.54 eV off on average (8% of the insulator's calculated gap), mostly too low. That missed our marks, but beat predicting no change between like cases. Against 36 measured valence offsets at insulators, HSE06 was 0.73 eV off on average (36% of their size), mostly too low. That missed our marks, but beat predicting no change between like cases. HSE06's isotropic hyperfine couplings were a median of 22% from 9 measured ones. That missed our marks, but beat predicting no change between like cases."], "members": [{"member": "5.2 Å into the amorphous HfO₂ from interface 1, amorphous HfO₂ under amorphous Al₂O₃ (started beside O90)", "note": "In charge +1 the atoms ended in different forms in HSE06 and r²SCAN, so part of their difference is one of structure. In HSE06's charge −1 and −2 the stack has rebonded well beyond the defect, and an atom over 5 Å away has moved by over 1 Å. Its energy and levels include that rearrangement. In HSE06's charge +2 two separate pairs of anions have bonded to each other (O57–O97 and O77–O251). A neutral interstitial makes one such peroxide, and the second takes the two holes. A level that makes it may be the stack's own, and the search reaches it beside only some defects. In HSE06's charge −1 and −2 the added atom has displaced one of the stack's own, which leaves O111 as the interstitial. In HSE06's charge −1 and −2 the atoms that have moved or rebonded reach nearly or right across the cell, so that form may need its own periodic images. A cell of twice the area gave no check of it.", "HSE06": -0.09, "HISS": -0.66, "r²SCAN": 0.49}, {"member": "2.8 Å into the amorphous HfO₂ from interface 1, amorphous HfO₂ under amorphous Al₂O₃ (started beside O201)", "note": "In HSE06's charge −2 the stack has rebonded well beyond the defect, and an atom over 5 Å away has moved by over 1 Å. Its energy and levels include that rearrangement. In HSE06's charge +2 and +1 the added atom has displaced one of the stack's own, which leaves O201 or O50 as the interstitial. ", "HSE06": -0.24, "r²SCAN": 0.37}, {"member": "2.3 Å into the amorphous HfO₂ from interface 1, amorphous HfO₂ under amorphous Al₂O₃ (started beside O48)", "note": "In HSE06 these atoms have left their sites in the clean stack, by up to 2.0 Å: in charge 0 and −1, Hf2; in charge −2, O106. The energies and levels of such a charge include that rearrangement. In HSE06's charge 0 and −1 the added atom has pushed one of the stack's own over 2 Å away. The place given is the added atom's, and the trap may lie several Å from it. A cell of twice the area moves HSE06's energy of charge +2 by -0.23 eV, so the values aren't converged to better than that. In HSE06's charge 0 and −1 the atoms that have moved or rebonded reach nearly or right across the cell, so that form may need its own periodic images. ", "HSE06": 0.15, "HISS": -0.35, "r²SCAN": 0.71}, {"member": "1.1 Å into the amorphous HfO₂ from interface 1, amorphous HfO₂ under amorphous Al₂O₃ (started beside O88)", "note": "In HSE06 these atoms have left their sites in the clean stack, by up to 1.8 Å: in charge +2, +1 and 0, O82 and Al131. The energies and levels of such a charge include that rearrangement. A cell of twice the area moves HSE06's energy of charge −2 by +0.29 eV, so the values aren't converged to better than that. In HSE06's charge +1, 0 and −1 the atoms that have moved or rebonded reach nearly or right across the cell, so that form may need its own periodic images. ", "HSE06": -0.61, "HISS": -1.15, "r²SCAN": 0.05}, {"member": "1.8 Å into the amorphous Al₂O₃ from interface 1, amorphous HfO₂ under amorphous Al₂O₃ (started beside O221)", "note": "A cell of twice the area moves HSE06's energy of charge −2 by +0.29 eV, so the values aren't converged to better than that. In HSE06's charge −1 the atoms that have moved or rebonded reach nearly or right across the cell, so that form may need its own periodic images. ", "HSE06": 0.26, "HISS": -0.24}, {"member": "2.1 Å into the amorphous Al₂O₃ from interface 1, amorphous HfO₂ under amorphous Al₂O₃ (started beside O228)", "note": "In HSE06's charge 0 the added atom has displaced one of the stack's own, which leaves O82 as the interstitial. In HSE06's charge +2 the added atom has pushed one of the stack's own over 2 Å away. The place given is the added atom's, and the trap may lie several Å from it. In HSE06's charge −1 and −2 the atoms that have moved or rebonded reach nearly or right across the cell, so that form may need its own periodic images. "}]}]}